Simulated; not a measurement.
{"formula": "Rb2Ce2Fe4O9", "space_group": "Cmmm", "property": "relaxed structure and formation energy", "method": {"name": "r²SCAN+U (U = 1 eV on Ce and 2.5 eV on Fe)", "program": "dft", "known_error": "On oxides and halides of Ce and uranium in our tests, it missed measured formation enthalpies by 0.04 eV per atom on average."}, "notes": ["A learned potential took the relaxation's first steps, and DFT finished it. No distortion of lower symmetry was looked for, except any that an order of spins or orbitals brings, so the crystal may be unstable against one.", "The hull is built from a list of measured and predicted phases of these elements, in the same method. Most of those were relaxed by a learned potential and then loosely by DFT, which in a few left the potential's cell as it was.", "The energies of the metals with a U, and of O₂, F₂ and Cl₂, each have a shift that is fitted to measured formation enthalpies.", "A label such as Fe1 counts that element's sites, in the structure's order.", "The formation energy is relative to bcc Rb, Ce's fitted energy, Fe's fitted energy and O₂'s fitted energy.", "Its gap is called direct or indirect in the zone of the magnetic cell, which is twice as large as the crystal's primitive cell and folds its bands.", "In our tests on oxides, the gap in r²SCAN with a U missed measured ones by 0.5 eV on average, and was about as often too wide as too narrow.", "r²SCAN+U can choose the wrong magnetic order, or give one to a crystal that really has none."], "caution": "Some of these results are doubtful; see the notes after them.", "structure": {"cell": {"a": 7.895, "b": 15.548, "c": 3.955}, "sites": [["Rb", "4g", 0.2442, 0, 0], ["Ce", "4e", 0.25, 0.25, 0], ["Fe", "4j", 0, 0.1405, 0.5], ["Fe", "4j", 0, 0.3793, 0.5], ["O", "2c", 0.5, 0, 0.5], ["O", "4i", 0, 0.1523, 0], ["O", "4i", 0, 0.346, 0], ["O", "8q", 0.2524, 0.1536, 0.5]], "relaxed_in": "r²SCAN+U (U = 1 eV on Ce and 2.5 eV on Fe)", "before_relaxation": {"source": "a calculated one from the Alexandria database", "space_group": "Cmmm", "cell": {"a": 8.107, "b": 15.916, "c": 3.936}, "sites": [["Rb", "4g", 0.2481, 0, 0], ["Ce", "4e", 0.25, 0.25, 0], ["Fe", "4j", 0, 0.142, 0.5], ["Fe", "4j", 0, 0.3777, 0.5], ["O", "2c", 0.5, 0, 0.5], ["O", "4i", 0, 0.1457, 0], ["O", "4i", 0, 0.3223, 0], ["O", "8q", 0.2438, 0.1645, 0.5]]}}, "values": {"formation_energy_eV_per_atom": -2.282, "energy_above_hull_meV_per_atom": 58, "band_gap_eV": 0.25, "gap_is_direct": true, "least_direct_gap_eV": 0.25, "density_g_per_cm3": 5.6, "volume_Å3_per_atom": 14.28, "magnetic_order": "antiferromagnetic", "kind_of_order_is_decided_in_this_method": true, "net_moment_μB_per_formula_unit": 0.0, "dimensions_of_bonding": 3, "is_polar": false, "nearest_neighbours_Å": {"Fe–O": 1.88, "Ce–O": 2.47, "Rb–O": 2.83}, "neighbours": {"Rb": "10 O at 2.83 to 3.13 Å", "Ce": "8 O (2 at 2.47, 4 at 2.48 and 2 at 2.49 Å) [CeO₈ cube]", "Fe1": "4 O (2 at 1.99 and 2 at 2.00 Å) [FeO₄ square]", "Fe2": "5 O (1 at 1.88, 2 at 2.02 and 2 at 2.04 Å) [FeO₅ square pyramid]", "O1": "2 Fe at 1.88 Å (180° apart) and 4 Rb at 2.83 Å", "O2, O3 and O4": "2 Fe at 1.99 to 2.04 Å (151 to 169° apart), 2 Ce at 2.47 to 2.49 Å and 2 Rb at 3.05 to 3.13 Å"}, "shortest_distances_of_other_pairs_Å": {"Ce–Fe": 3.27, "Rb–Fe": 3.39, "Fe–Fe": 3.71, "Rb–Rb": 3.86, "Rb–Ce": 3.89, "Ce–Ce": 3.95}, "lowest_mixture_of_other_formulas": [{"formula": "RbFeO2", "space_group": "Pbca", "share_of_atoms": 0.471, "formation_energy_eV_per_atom": -1.784, "structure_is_from": "the Materials Project"}, {"formula": "CeO2", "space_group": "Fm-3m", "share_of_atoms": 0.353, "formation_energy_eV_per_atom": -3.768, "structure_is_from": "the Materials Project"}, {"formula": "Fe3O4", "space_group": "Imma", "share_of_atoms": 0.103, "formation_energy_eV_per_atom": -1.65, "structure_is_from": "the Materials Project"}, {"formula": "Fe", "share_of_atoms": 0.073}], "energy_above_that_mixture_meV_per_atom": 58}, "notes_on_the_results": {"notes": ["One structure of this formula that might lie lower, Rb₂Ce₂Fe₄O₉ (from the Materials Project, a second form in space group Cmmm, with 17 atoms in its primitive cell), went uncalculated, so the energy above the hull may be too low.", "Through its 8 O, Ce shares edges with 4 Ce and 8 Fe. Through its 4 O, Fe1 shares edges with 4 Ce, and corners with 4 Fe (Fe–O–Fe 160 to 169°). Through its 5 O, Fe2 shares edges with 4 Ce, and corners with 5 Fe (Fe–O–Fe 151 to 180°). That count leaves out Rb.", "No other structure of this formula was found to lie lower.", "The lowest calculated mixture of competing phases rests on the fitted energy of Fe, with which that metal's compounds are usually off by 0.1 eV for each of its atoms, and seldom by over 0.3. Alloys and other metal-rich compounds of Fe are left out in r²SCAN+U, and one of them might lower the mixture.", "An order of the f orbitals shifts atoms by up to 0.02 Å, which is averaged out in the structure that is given. Before that averaging, Fe2 has 5 O (1 at 1.88, 3 at 2.02 and 1 at 2.07 Å).", "Occupations of the f and d shells' natural orbitals, out of 1 for each spin, with U = 1 eV on Ce and 2.5 eV on Fe: Ce, majority 0.90, 0.06, 0.02 × 3, 0.01 × 2 and minority 0.05, 0.02 × 2, 0.01 × 4; Fe1, majority 1.00 × 3, 0.98, 0.96 and minority 0.86, 0.22, 0.09, 0.06, 0.05; Fe2, majority 1.00 × 2, 0.99 × 2, 0.98 and minority 0.28, 0.26, 0.15, 0.14, 0.11.", "The electrons with a U may settle in several states, and this is the lowest that a search found in this cell. The orbitals with a U have less symmetry than the starting structure, and the atoms were free to follow. The moment on Ce is the spin alone, without the orbital moment, which opposes the spin and is usually larger."]}, "run_times": {"relaxation_and_ground_state": ["The learned potential PET-OMat, first guess at the structure, which DFT may not use (17 atoms): 10 s on 4 vCPUs (AMD EPYC).", "r²SCAN+U single point, 15 runs (17 atoms): from 21 s (32 k-points, spin-polarised) to 4.2 min (72 k-points, spin-polarised, light settings) on 4 vCPUs (AMD EPYC), summing to 19 min.", "r²SCAN+U single point, 39 runs (spin-polarised): from 18 s (17 atoms, 72 k-points, light settings) to 68 min (34 atoms, 96 k-points) on 16 vCPUs, summing to 2.0 h.", "r²SCAN+U search for the lowest filling of the orbitals, 2 runs (spin-polarised, light settings): 42 s (34 atoms, 6 k-points) and 61 s (17 atoms, 12 k-points) on 4 vCPUs (AMD EPYC).", "r²SCAN+U relaxation, 6 runs (spin-polarised): from 3.1 min (34 atoms, 36 k-points, 8 steps) to 67 min (34 atoms, 90 k-points, 9 steps) on 16 vCPUs, summing to 2.2 h.", "r²SCAN+U relaxation, with its SCF unconverged (17 atoms, 168 k-points, spin-polarised): 2.0 min on 16 vCPUs (AMD EPYC).", "r²SCAN+U single point with band energies, 2 runs (34 atoms, 96 k-points, spin-polarised): 8.8 min (bands at 24 k-points) and 16 min (bands at 98 k-points) on 16 vCPUs (Intel Xeon).", "Together these used 76 vCPU-hours."]}}